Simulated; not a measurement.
{"material": "amorphous Zr₉₄Nb₆ oxide", "family": "optical oxide films and glasses", "design": {"base": "Zr", "second": "Nb", "second_percent": 6, "third": null, "third_percent": 0, "fourth": null, "fourth_percent": 0}, "nominal_atomic_percent": {"Nb": 1.98, "O": 67.0, "Zr": 31.02}, "method": "One cell of this glass, which learned potentials quenched from the melt and DFT then relaxed. One cell's values scatter about the glass's. Springs kept the hot anions from pairing. So fast a quench leaves more disorder than a real glass has, and the composition may really crystallise or unmix. VASP then calculated the cells in r²SCAN+rVV10 at one k-point, without spin. A cell counts as relaxed if no force is over 0.15 eV/Å. A learned potential proposes how the ions follow a strain or a field, and directions in which it slides are pinned. That can leave one cell's modulus a fifth too high. The moduli are Voigt's averages, an upper bound. Neighbours are counted within 1.32 times the cation's usual distance to its three nearest anions, and their means are over the cations. The mean bond length averages each kind of bond's median. The formation energy is from the elements' crystals and molecules, whose runs had their own cutoff and k-meshes, with no correction. The electrons' responses are plain r²SCAN's. The spectrum is of independent electrons on a finer mesh, with the empty bands raised by HSE06's shift. Tauc's line is fitted where α is 30,000 to 200,000 per cm, and no gap is given where it ends well below the cells' lowest transitions. The index is at 633 nm, from ε∞ in a finite field, with that spectrum's dispersion.", "check_against_measurements": {"summary": "Against measurements on dense films and bulk glasses of oxides and oxynitrides, this method's mean error, and its root-mean-square error in a change, were: density 1% low and 5% (45 cases); Young's modulus 18% low and 21% (29 cases); index 1% high and 3% (34 cases); dielectric constant κ 3% low and 37% (76 cases); Tauc gap 13% low and 23% (31 cases, and 1 with no value). Over amorphous materials of all sorts, they were 1% high and 2% for 50 bond lengths, and 1% high and 13% for 53 coordination numbers. No formation energy or thermal conductivity was compared.", "properties": {"density": {"bar": "met", "least_change_taken_as_resolved": "12%"}, "Young's modulus": {"bar": "missed, with an error in a change of 21% (23% among films), against a bar of 11% and 64% for predicting no change", "least_change_taken_as_resolved": "26%"}, "refractive index": {"bar": "missed, with an error in a change of 4.1% among films, against a bar of 3.5% and 19% for predicting no change", "least_change_taken_as_resolved": "7%"}, "dielectric constant κ": {"bar": "missed, with an error in a change of 37% (45% among films), against a bar of 15% and 90% for predicting no change", "least_change_taken_as_resolved": "57%"}, "Tauc gap": {"bar": "missed, with an error in a change of 23%, against a bar of 9% and 39% for predicting no change", "least_change_taken_as_resolved": "26%"}, "mean bond length": {"bar": "missed, with an error in a change of 2.7% among films, against a bar of 2% and 22% for predicting no change", "least_change_taken_as_resolved": "4%"}, "mean coordination number": {"bar": "missed, with an error in a change of 13% (15% among films), against a bar of 10% and 69% for predicting no change", "least_change_taken_as_resolved": "17%"}}}, "known_limit": "In the comparison with measurements, five of nine films with much La or Zr had a calculated κ of 1.6 to 1.8 times the measured one, though two of LaLuO₃ had a third too little. So a rise in κ that comes from adding either may not be real.", "atoms_in_the_cell": {"Nb": 2, "O": 67, "Zr": 31}, "density_g_per_cm3": 5.645, "youngs_modulus_gpa": 153.511, "mean_coordination": 6.667, "mean_bond_length_angstrom": 2.13, "formation_energy_ev_per_atom": -3.631, "static_dielectric_constant": 25.278, "refractive_index": 2.232, "tauc_gap_ev": 4.761, "bulk_modulus_gpa": 135.971, "shear_modulus_gpa": 58.51, "electronic_dielectric_constant": 4.803, "hse06_gap_between_levels_at_gamma_ev": 4.694, "failures": [], "structure_from_the_learned_potential": {"cubic_cell_side_angstrom": 10.627, "positions_angstrom": {"Nb": [[3.205, 10.421, 5.565], [9.769, 8.494, 8.6]], "O": [[7.094, 0.162, 9.371], [7.668, 5.423, 9.597], [0.526, 5.103, 7.06], [1.096, 2.661, 7.372], [9.812, 9.985, 9.84], [6.715, 2.31, 0.611], [7.375, 10.125, 3.83], [9.294, 9.575, 7.232], [9.679, 2.386, 4.25], [5.788, 6.525, 6.447], [3.509, 8.306, 0.781], [4.297, 9.593, 3.731], [1.324, 7.834, 3.156], [3.074, 4.276, 3.895], [6.86, 0.651, 6.219], [8.466, 4.356, 1.69], [9.011, 7.259, 1.88], [9.237, 1.896, 6.975], [7.276, 2.013, 3.494], [3.048, 5.572, 1.246], [8.232, 10.15, 1.186], [10.34, 4.675, 9.838], [0.611, 5.116, 4.402], [5.638, 4.667, 0.701], [0.474, 5.348, 1.733], [6.099, 5.688, 2.936], [8.683, 4.329, 6.677], [9.757, 1.537, 1.438], [1.352, 10.425, 6.315], [0.494, 7.498, 6.174], [9.091, 7.876, 4.811], [1.175, 2.826, 2.219], [3.833, 7.123, 3.173], [2.326, 0.64, 9.61], [4.707, 2.395, 9.393], [2.137, 3.182, 10.194], [3.592, 8.435, 8.136], [6.347, 3.096, 7.366], [1.878, 10.507, 3.894], [8.224, 2.889, 9.232], [6.194, 3.869, 4.882], [10.623, 7.259, 10.432], [5.41, 5.196, 8.492], [1.079, 8.565, 8.573], [1.307, 9.797, 0.887], [6.563, 8.016, 4.688], [8.789, 6.973, 7.612], [2.388, 5.996, 8.929], [6.722, 8.833, 7.569], [3.024, 0.99, 1.586], [6.409, 7.931, 1.837], [8.207, 7.988, 9.953], [3.275, 5.96, 5.961], [5.646, 7.462, 10.066], [10.465, 1.882, 9.624], [4.867, 2.43, 2.462], [1.646, 2.424, 4.947], [4.752, 10.206, 9.852], [4.105, 1.308, 4.677], [3.519, 3.514, 6.958], [10.164, 9.626, 2.883], [2.683, 8.475, 5.457], [5.672, 10.559, 1.623], [9.594, 10.537, 5.016], [3.73, 0.715, 7.287], [8.695, 5.316, 4.118], [4.865, 9.526, 6.081]], "Zr": [[7.582, 2.67, 5.845], [4.963, 6.552, 1.272], [6.567, 9.196, 0.218], [7.654, 7.002, 3.342], [8.936, 0.61, 3.104], [2.19, 7.231, 7.353], [6.699, 6.856, 8.414], [2.864, 2.226, 8.443], [2.102, 5.886, 3.019], [2.786, 9.283, 9.753], [0.446, 8.979, 4.746], [0.143, 1.375, 5.865], [2.85, 2.329, 3.275], [4.614, 7.655, 5.076], [6.41, 3.725, 9.53], [4.8, 1.378, 0.529], [2.737, 9.158, 2.464], [1.099, 1.487, 0.557], [7.801, 9.376, 5.764], [9.99, 8.901, 1.023], [9.105, 5.94, 0.267], [5.637, 10.512, 7.84], [9.934, 3.49, 8.204], [9.635, 6.018, 5.898], [5.172, 4.598, 6.509], [10.032, 4.026, 2.981], [1.623, 5.134, 10.465], [1.941, 4.214, 5.88], [8.62, 1.177, 10.29], [6.503, 3.756, 2.439], [5.696, 0.564, 3.537]]}}, "structure_relaxed_by_dft": {"cubic_cell_side_angstrom": 10.632, "positions_angstrom": {"Nb": [[3.199, 10.431, 5.583], [9.78, 8.509, 8.595]], "O": [[7.101, 0.165, 9.375], [7.681, 5.425, 9.595], [0.523, 5.112, 7.075], [1.096, 2.663, 7.376], [9.824, 9.994, 9.83], [6.712, 2.306, 0.613], [7.379, 10.105, 3.823], [9.307, 9.597, 7.232], [9.678, 2.386, 4.247], [5.762, 6.535, 6.462], [3.529, 8.322, 0.779], [4.295, 9.604, 3.733], [1.33, 7.846, 3.157], [3.065, 4.27, 3.906], [6.865, 0.648, 6.207], [8.478, 4.351, 1.689], [9.022, 7.261, 1.874], [9.234, 1.901, 6.983], [7.273, 2.0, 3.482], [3.054, 5.594, 1.258], [8.233, 10.15, 1.182], [10.355, 4.673, 9.847], [0.607, 5.132, 4.419], [5.638, 4.663, 0.696], [0.483, 5.346, 1.75], [6.115, 5.697, 2.923], [8.689, 4.337, 6.669], [9.778, 1.503, 1.426], [1.339, 10.419, 6.324], [0.476, 7.524, 6.208], [9.098, 7.892, 4.803], [1.181, 2.821, 2.218], [3.84, 7.135, 3.18], [2.341, 0.646, 9.619], [4.723, 2.375, 9.388], [2.149, 3.191, 10.21], [3.593, 8.435, 8.131], [6.348, 3.089, 7.36], [1.879, 10.515, 3.906], [8.23, 2.89, 9.235], [6.203, 3.877, 4.875], [0.01, 7.252, 10.446], [5.422, 5.188, 8.487], [1.087, 8.564, 8.595], [1.306, 9.794, 0.875], [6.564, 8.006, 4.711], [8.771, 6.997, 7.597], [2.396, 5.996, 8.938], [6.717, 8.847, 7.582], [3.021, 0.963, 1.601], [6.414, 7.948, 1.842], [8.235, 7.994, 9.954], [3.255, 5.967, 5.95], [5.662, 7.456, 10.079], [10.479, 1.892, 9.628], [4.859, 2.429, 2.461], [1.645, 2.409, 4.956], [4.764, 10.206, 9.853], [4.105, 1.304, 4.686], [3.516, 3.517, 6.964], [10.174, 9.631, 2.879], [2.681, 8.484, 5.463], [5.674, 10.562, 1.628], [9.593, 10.543, 5.013], [3.72, 0.715, 7.295], [8.702, 5.334, 4.111], [4.871, 9.546, 6.075]], "Zr": [[7.588, 2.672, 5.845], [4.972, 6.552, 1.269], [6.568, 9.208, 0.219], [7.655, 7.026, 3.335], [8.939, 0.604, 3.104], [2.187, 7.232, 7.36], [6.696, 6.863, 8.414], [2.863, 2.244, 8.46], [2.116, 5.9, 3.043], [2.788, 9.287, 9.755], [0.442, 8.979, 4.739], [0.136, 1.368, 5.873], [2.846, 2.322, 3.282], [4.607, 7.666, 5.076], [6.415, 3.721, 9.535], [4.799, 1.372, 0.537], [2.746, 9.185, 2.454], [1.099, 1.481, 0.558], [7.805, 9.373, 5.771], [9.996, 8.9, 1.02], [9.114, 5.931, 0.267], [5.64, 10.538, 7.842], [9.937, 3.498, 8.209], [9.638, 6.027, 5.902], [5.171, 4.601, 6.506], [10.039, 4.046, 2.995], [1.628, 5.148, 10.484], [1.933, 4.209, 5.888], [8.625, 1.18, 10.29], [6.508, 3.752, 2.439], [5.703, 0.551, 3.554]]}}, "run_times": ["melt and quench on the learned potential PET-MAD-S 1.6 (with VASP's single points, to correct its pressure), 6 runs (100 atoms): 5,667 to 8,609 s each on 4 vCPUs (AMD EPYC).", "r²SCAN+rVV10 relaxation in VASP, 6 runs (100 atoms): 278 to 1,857 s each on 16 vCPUs (AMD EPYC, Intel Xeon).", "r²SCAN response to a field in VASP, 4 runs (100 atoms): 2,115 to 2,640 s each on 16 vCPUs (AMD EPYC, Intel Xeon).", "r²SCAN+rVV10 force constants in VASP, 4 runs (100 atoms): 465 to 1,065 s each on 16 vCPUs (AMD EPYC, Intel Xeon).", "r²SCAN+rVV10 elastic constants in VASP, 6 runs (100 atoms): 738 to 1,284 s each on 16 vCPUs (AMD EPYC, Intel Xeon).", "HSE06 levels in VASP, 4 runs (100 atoms): 183 to 360 s each on 16 vCPUs (AMD EPYC, Intel Xeon).", "r²SCAN optical spectrum in VASP, 4 runs (100 atoms): 673 to 1,058 s each on 16 vCPUs (AMD EPYC, Intel Xeon)."]}